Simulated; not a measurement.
{"formula": "Cr6C2N", "space_group": "P-31m", "property": "surface energy and work function", "of": {"face": "(0 0 0 1)", "termination": "half a plane of N, with 2 Cr at 1.06 Å beneath it as cut"}, "method": {"name": "r²SCAN on a slab", "program": "dft", "known_error": "In our r²SCAN tests on four faces of Fe and Ni, work functions were 0.25 to 1.0 eV too low, and Fe's mean surface energy matched measurement; other magnets' are untested."}, "notes": ["The slab was started in the crystal's magnetic order, and no other was tried at the face.", "The surface stress is rough: in our test on one face of a metal, it went from 0.8 to 1.9 N/m with the mesh and the thickness.", "The moments are sizes, for each element's outermost atoms, however deep those lie. Each is within a sphere whose radius is about 0.4 of its atom's shortest bond, so a change in that bond at the face changes the value by that alone.", "The cut leaves half of one plane on each side, and a face that ends in a whole plane can have very different values.", "The cut breaks 43.4 Cr–Cr (2.61 to 2.92 Å) and 14.5 Cr–N (1.97 to 1.98 Å) bonds per nm², for the two new faces together.", "The slab is bare and stoichiometric. A learned potential (PET-OMat) chose its cut and starting positions, from which r²SCAN relaxed it. A reconstruction may have been missed, and no other thickness was tried.", "The remaining notes are on the crystal's structure and ground state.", "r²SCAN can give a metal moments that are too large, or that the real one lacks, and can choose the wrong order.", "r²SCAN puts the magnetic metals Cr, Fe and Co too low in energy beside many of their compounds, so this crystal's energy above the hull may be too high."], "caution": "The crystal's structure or ground state is in some doubt; see the notes after the results.", "structure": {"cell": {"a": 4.893, "c": 4.455}, "sites": [["Cr", "6k", 0.3358, 0, 0.2548], ["C", "2c", "1/3", "2/3", 0], ["N", "1b", 0, 0, 0.5]], "relaxed_in": "r²SCAN", "starting_structure": "a calculated one, made by putting other elements into a structure from the Materials Project or the Crystallography Open Database and relaxing it with the learned potential PET-OMat", "slab": {"atoms": 54, "thickness_A": 13.4, "surface_cell": {"a": 4.94, "b": 8.4, "gamma": 90.0}}}, "values": {"surface_energy_J_per_m2": 2.42, "work_function_eV": 4.96, "tensile_surface_stress_averaged_over_directions_N_per_m": -1.5, "outer_atoms_move_out_from_slab_middle_A": {"N": -0.22}, "moment_within_spheres_of_topmost_atoms_μB": {"Cr": {"least": 1.65, "greatest": 2.61}}, "their_moment_within_spheres_in_the_crystal_μB": {"Cr": 1.67}}, "ground_state": {"method": "r²SCAN", "program": "dft", "energy_above_hull_meV_per_atom": 76, "magnetic_order": "antiferromagnetic"}, "notes_on_the_results": {"notes": ["Another cut of this face gives 2.42 J/m², as the mean of its two sides.", "The remaining notes are on the crystal's structure and ground state.", "In its magnetic order, a distortion strains the crystal by up to 1.1% and shifts atoms by up to 0.09 Å, which is averaged out in the structure that is given."]}, "run_times": {"this_property": ["The learned potential PET-OMat, first guess at the structure, which DFT may not use (18 atoms): 12 s on 4 vCPUs (Intel Xeon).", "The learned potential PET-OMat, screening and relaxations of candidate slabs, 5 runs: from 46 s (at most 96 atoms, 1 face) to 4.3 min (at most 96 atoms, 10 faces) on 16 vCPUs (AMD EPYC), summing to 8.8 min.", "r²SCAN relaxation in a fixed cell, 5 runs (spin-polarised, cell with vacuum): from 2.2 min (54 atoms, 40 k-points, 8 steps) to 5.0 min (54 atoms, 40 k-points, 9 steps) on 16 vCPUs, summing to 17 min.", "r²SCAN single point, 9 runs (spin-polarised): from 39 s (18 atoms, 1,155 k-points) to 11 min (54 atoms, 77 k-points, cell with vacuum) on 16 vCPUs, summing to 30 min.", "Together these used 15 vCPU-hours.", "These runs were for 5 cuts of its faces together."]}}